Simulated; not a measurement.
{"material": "amorphous Sr₀.₆Ta₀.₄O₁.₆ on 4H-SiC", "family": "amorphous insulators on GaN and silicon carbide", "design": {"channel": "4H-SiC", "host": "Sr", "guest": "Ta", "share": 0.4, "nitrogen": 0}, "what": "one periodic stack of amorphous Sr₀.₆Ta₀.₄O₁.₆ and 4H-SiC(0001), with two interfaces", "formula": "Sr21Ta14C120H24O68Si120", "method": "Quenched from the melt with the learned potential PET-MAD, and partly relaxed in r²SCAN with the channel's inner planes held. The barriers use this stack's line-up, HSE06 edges for the channel, and dielectric-dependent PBE0 edges for the vibrating glass. The channel is two mirrored halves, whose backs are capped with hydrogen and face each other across a gap.", "check_against_measurements": {"summary": "Barriers for holes were compared with 18 photoemission values from three groups, mostly of simple oxides on GaN. A change of insulator within one group's values was 0.63 eV off, against 1.03 eV for predicting no change, but among the metal oxides alone it was hardly better than predicting no change. Barriers for electrons failed the same check (1.6 eV off, no better than no change), and oxynitrides, the interface's own dipole and the other properties are unchecked.", "properties": {"barrier for holes": {"bar": "missed, with an error in a change of 0.63 eV, where 0.5 was allowed and predicting no change gives 1.03", "least_change_taken_as_resolved": "0.65 eV"}}, "failed": {"barrier for electrons": "an error in a change of 1.63 eV, against a bar of 0.50 and 1.60 for predicting no change"}}, "known_limit": "Against 12 measured cases on GaN and SiC, ten of this method's conduction edges were within about 0.8 eV, as often high as low. MgO's was about 3 eV too low, and that of an oxide of Al and Ti 1.5 eV too high. So a change in the barrier for electrons between insulators was no better than predicting none.", "caveats": ["By our own rule, a cell is partly crystallised if its cations' strongest Bragg peak is over half a perfect crystal's. Glassy ones have 0.15 to 0.4 of it, and some lie between.", "The hybrid's gaps of these glasses can miss those of real films by about 2 eV either way. Silica's is 9.9 eV against a measured 8.9 (Afanas'ev and Stesmans, 2000), and MgO's barriers on GaN are 2.3 eV for holes and 0.1 for electrons, against a measured 1.2 and 2.8 (Supardan and colleagues, 2019)."], "quench_ps": 13.8, "partly_crystallised": false, "strongest_bragg_peak_of_the_cations": 0.282, "barriers_ev": {"electrons": 0.379, "holes": 2.645}, "r2scan_gap_at_one_k_point_ev": 1.308, "largest_force_left_ev_angstrom": 0.221, "structure_from_learned_potential": {"lattice_angstrom": [[9.228, 5.328, 0.0], [-9.228, 5.328, 0.0], [0.0, 0.0, 48.51]], "sites_fractional": [["Si", 0.9985, 0.5087, 0.5665], ["Si", 0.1693, 0.8369, 0.5554], ["Si", 0.0139, 0.0052, 0.5686], ["Si", 0.1616, 0.3353, 0.5671], ["Si", 0.3332, 0.6749, 0.5679], ["Si", 0.3396, 0.1752, 0.565], ["Si", 0.4931, 0.4995, 0.5666], ["Si", 0.6653, 0.8312, 0.5686], ["Si", 0.5058, 0.0043, 0.5654], ["Si", 0.6678, 0.3387, 0.5659], ["Si", 0.8336, 0.6682, 0.5658], ["Si", 0.8346, 0.1684, 0.5572], ["C", 0.1666, 0.6682, 0.5514], ["C", 0.3379, 0.0049, 0.5519], ["C", 0.17, 0.1718, 0.5528], ["C", 0.3277, 0.5037, 0.5534], ["C", 0.503, 0.8368, 0.5529], ["C", 0.5031, 0.3377, 0.5515], ["C", 0.6658, 0.6679, 0.553], ["C", 0.8386, 0.0005, 0.5547], ["C", 0.6681, 0.1708, 0.5511], ["C", 0.833, 0.5027, 0.552], ["C", 0.0012, 0.837, 0.5516], ["C", 0.9989, 0.3395, 0.552], ["Si", 0.1665, 0.6655, 0.5124], ["Si", 0.335, 0.0015, 0.5123], ["Si", 0.1676, 0.1683, 0.5138], ["Si", 0.3328, 0.5008, 0.5143], ["Si", 0.5007, 0.8329, 0.514], ["Si", 0.5007, 0.3352, 0.5133], ["Si", 0.6653, 0.6661, 0.5141], ["Si", 0.8342, 0.9989, 0.5136], ["Si", 0.6666, 0.1675, 0.5122], ["Si", 0.8324, 0.5002, 0.5134], ["Si", 0.999, 0.834, 0.5124], ["Si", 0.0005, 0.3352, 0.5127], ["C", 0.1667, 0.5, 0.5001], ["C", 0.3333, 0.8333, 0.5001], ["C", 0.1667, 1.0, 0.5001], ["C", 0.3333, 0.3333, 0.5001], ["C", 0.5, 0.6667, 0.5001], ["C", 0.5, 0.1667, 0.5001], ["C", 0.6667, 0.5, 0.5001], ["C", 0.8333, 0.8333, 0.5001], ["C", 0.6667, 1.0, 0.5001], ["C", 0.8333, 0.3333, 0.5001], ["C", 0.0, 0.6667, 0.5001], ["C", 0.0, 0.1667, 0.5001], ["Si", 0.1667, 0.5, 0.4611], ["Si", 0.3333, 0.8333, 0.4611], ["Si", 0.1667, 1.0, 0.4611], ["Si", 0.3333, 0.3333, 0.4611], ["Si", 0.5, 0.6667, 0.4611], ["Si", 0.5, 0.1667, 0.4611], ["Si", 0.6667, 0.5, 0.4611], ["Si", 0.8333, 0.8333, 0.4611], ["Si", 0.6667, 1.0, 0.4611], ["Si", 0.8333, 0.3333, 0.4611], ["Si", 0.0, 0.6667, 0.4611], ["Si", 0.0, 0.1667, 0.4611], ["C", 0.1667, 0.6667, 0.4481], ["C", 0.3333, 0.0, 0.4481], ["C", 0.1667, 0.1667, 0.4481], ["C", 0.3333, 0.5, 0.4481], ["C", 0.5, 0.8333, 0.4481], ["C", 0.5, 0.3333, 0.4481], ["C", 0.6667, 0.6667, 0.4481], ["C", 0.8333, 0.0, 0.4481], ["C", 0.6667, 0.1667, 0.4481], ["C", 0.8333, 0.5, 0.4481], ["C", 0.0, 0.8333, 0.4481], ["C", 0.0, 0.3333, 0.4481], ["Si", 0.1667, 0.6667, 0.4092], ["Si", 0.3333, 0.0, 0.4092], ["Si", 0.1667, 0.1667, 0.4092], ["Si", 0.3333, 0.5, 0.4092], ["Si", 0.5, 0.8333, 0.4092], ["Si", 0.5, 0.3333, 0.4092], ["Si", 0.6667, 0.6667, 0.4092], ["Si", 0.8333, 0.0, 0.4092], ["Si", 0.6667, 0.1667, 0.4092], ["Si", 0.8333, 0.5, 0.4092], ["Si", 0.0, 0.8333, 0.4092], ["Si", 0.0, 0.3333, 0.4092], ["C", 1.0, 0.5, 0.3963], ["C", 0.1667, 0.8333, 0.3963], ["C", 0.0, 0.0, 0.3963], ["C", 0.1667, 0.3333, 0.3963], ["C", 0.3333, 0.6667, 0.3963], ["C", 0.3333, 0.1667, 0.3963], ["C", 0.5, 0.5, 0.3963], ["C", 0.6667, 0.8333, 0.3963], ["C", 0.5, 1.0, 0.3963], ["C", 0.6667, 0.3333, 0.3963], ["C", 0.8333, 0.6667, 0.3963], ["C", 0.8333, 0.1667, 0.3963], ["Si", 1.0, 0.5, 0.3573], ["Si", 0.1667, 0.8333, 0.3573], ["Si", 0.0, 0.0, 0.3573], ["Si", 0.1667, 0.3333, 0.3573], ["Si", 0.3333, 0.6667, 0.3573], ["Si", 0.3333, 0.1667, 0.3573], ["Si", 0.5, 0.5, 0.3573], ["Si", 0.6667, 0.8333, 0.3573], ["Si", 0.5, 1.0, 0.3573], ["Si", 0.6667, 0.3333, 0.3573], ["Si", 0.8333, 0.6667, 0.3573], ["Si", 0.8333, 0.1667, 0.3573], ["C", 0.1667, 0.6667, 0.3443], ["C", 0.3333, 0.0, 0.3443], ["C", 0.1667, 0.1667, 0.3443], ["C", 0.3333, 0.5, 0.3443], ["C", 0.5, 0.8333, 0.3443], ["C", 0.5, 0.3333, 0.3443], ["C", 0.6667, 0.6667, 0.3443], ["C", 0.8333, 0.0, 0.3443], ["C", 0.6667, 0.1667, 0.3443], ["C", 0.8333, 0.5, 0.3443], ["C", 0.0, 0.8333, 0.3443], ["C", 0.0, 0.3333, 0.3443], ["H", 0.1667, 0.6667, 0.3222], ["H", 0.3333, 0.0, 0.3222], ["H", 0.1667, 0.1667, 0.3222], ["H", 0.3333, 0.5, 0.3222], ["H", 0.5, 0.8333, 0.3222], ["H", 0.5, 0.3333, 0.3222], ["H", 0.6667, 0.6667, 0.3222], ["H", 0.8333, 0.0, 0.3222], ["H", 0.6667, 0.1667, 0.3222], ["H", 0.8333, 0.5, 0.3222], ["H", 0.0, 0.8333, 0.3222], ["H", 0.0, 0.3333, 0.3222], ["Si", 0.0009, 0.5012, 0.9995], ["Si", 0.1663, 0.8336, 0.9994], ["Si", 0.0079, 0.0112, 0.9988], ["Si", 0.1621, 0.3345, 0.0001], ["Si", 0.33, 0.6685, 0.9984], ["Si", 0.3388, 0.1666, 0.9994], ["Si", 0.497, 0.5023, 0.0022], ["Si", 0.6744, 0.8359, 0.9991], ["Si", 0.4993, 0.9933, 0.9989], ["Si", 0.6696, 0.3445, 0.0007], ["Si", 0.8361, 0.6699, 0.0008], ["Si", 0.8325, 0.17, 0.9997], ["C", 0.1656, 0.6673, 0.0128], ["C", 0.3338, 0.9978, 0.0125], ["C", 0.1734, 0.1736, 0.0128], ["C", 0.3296, 0.5019, 0.0123], ["C", 0.5017, 0.8297, 0.0124], ["C", 0.5008, 0.3367, 0.0136], ["C", 0.6678, 0.6667, 0.0134], ["C", 0.8368, 0.0056, 0.0125], ["C", 0.6645, 0.1699, 0.0115], ["C", 0.8379, 0.5047, 0.0134], ["C", 0.0016, 0.8384, 0.0121], ["C", 0.998, 0.335, 0.0133], ["Si", 0.1666, 0.667, 0.0517], ["Si", 0.3332, 0.9992, 0.0515], ["Si", 0.1678, 0.1679, 0.0516], ["Si", 0.3324, 0.5005, 0.0518], ["Si", 0.5, 0.8324, 0.0513], ["Si", 0.4999, 0.3336, 0.0522], ["Si", 0.667, 0.6669, 0.0521], ["Si", 0.8339, 0.0011, 0.0514], ["Si", 0.666, 0.1669, 0.0513], ["Si", 0.8345, 0.5009, 0.0521], ["Si", 0.0004, 0.8345, 0.0515], ["Si", 0.9995, 0.3334, 0.052], ["C", 0.1667, 0.5, 0.0648], ["C", 0.3333, 0.8333, 0.0648], ["C", 0.1667, 1.0, 0.0648], ["C", 0.3333, 0.3333, 0.0648], ["C", 0.5, 0.6667, 0.0648], ["C", 0.5, 0.1667, 0.0648], ["C", 0.6667, 0.5, 0.0648], ["C", 0.8333, 0.8333, 0.0648], ["C", 0.6667, 1.0, 0.0648], ["C", 0.8333, 0.3333, 0.0648], ["C", 0.0, 0.6667, 0.0648], ["C", 0.0, 0.1667, 0.0648], ["Si", 0.1667, 0.5, 0.1038], ["Si", 0.3333, 0.8333, 0.1038], ["Si", 0.1667, 1.0, 0.1038], ["Si", 0.3333, 0.3333, 0.1038], ["Si", 0.5, 0.6667, 0.1038], ["Si", 0.5, 0.1667, 0.1038], ["Si", 0.6667, 0.5, 0.1038], ["Si", 0.8333, 0.8333, 0.1038], ["Si", 0.6667, 1.0, 0.1038], ["Si", 0.8333, 0.3333, 0.1038], ["Si", 0.0, 0.6667, 0.1038], ["Si", 0.0, 0.1667, 0.1038], ["C", 0.1667, 0.6667, 0.1168], ["C", 0.3333, 0.0, 0.1168], ["C", 0.1667, 0.1667, 0.1168], ["C", 0.3333, 0.5, 0.1168], ["C", 0.5, 0.8333, 0.1168], ["C", 0.5, 0.3333, 0.1168], ["C", 0.6667, 0.6667, 0.1168], ["C", 0.8333, 0.0, 0.1168], ["C", 0.6667, 0.1667, 0.1168], ["C", 0.8333, 0.5, 0.1168], ["C", 0.0, 0.8333, 0.1168], ["C", 0.0, 0.3333, 0.1168], ["Si", 0.1667, 0.6667, 0.1557], ["Si", 0.3333, 0.0, 0.1557], ["Si", 0.1667, 0.1667, 0.1557], ["Si", 0.3333, 0.5, 0.1557], ["Si", 0.5, 0.8333, 0.1557], ["Si", 0.5, 0.3333, 0.1557], ["Si", 0.6667, 0.6667, 0.1557], ["Si", 0.8333, 0.0, 0.1557], ["Si", 0.6667, 0.1667, 0.1557], ["Si", 0.8333, 0.5, 0.1557], ["Si", 0.0, 0.8333, 0.1557], ["Si", 0.0, 0.3333, 0.1557], ["C", 1.0, 0.5, 0.1686], ["C", 0.1667, 0.8333, 0.1686], ["C", 0.0, 0.0, 0.1686], ["C", 0.1667, 0.3333, 0.1686], ["C", 0.3333, 0.6667, 0.1686], ["C", 0.3333, 0.1667, 0.1686], ["C", 0.5, 0.5, 0.1686], ["C", 0.6667, 0.8333, 0.1686], ["C", 0.5, 1.0, 0.1686], ["C", 0.6667, 0.3333, 0.1686], ["C", 0.8333, 0.6667, 0.1686], ["C", 0.8333, 0.1667, 0.1686], ["Si", 1.0, 0.5, 0.2076], ["Si", 0.1667, 0.8333, 0.2076], ["Si", 0.0, 0.0, 0.2076], ["Si", 0.1667, 0.3333, 0.2076], ["Si", 0.3333, 0.6667, 0.2076], ["Si", 0.3333, 0.1667, 0.2076], ["Si", 0.5, 0.5, 0.2076], ["Si", 0.6667, 0.8333, 0.2076], ["Si", 0.5, 1.0, 0.2076], ["Si", 0.6667, 0.3333, 0.2076], ["Si", 0.8333, 0.6667, 0.2076], ["Si", 0.8333, 0.1667, 0.2076], ["C", 0.1667, 0.6667, 0.2206], ["C", 0.3333, 0.0, 0.2206], ["C", 0.1667, 0.1667, 0.2206], ["C", 0.3333, 0.5, 0.2206], ["C", 0.5, 0.8333, 0.2206], ["C", 0.5, 0.3333, 0.2206], ["C", 0.6667, 0.6667, 0.2206], ["C", 0.8333, 0.0, 0.2206], ["C", 0.6667, 0.1667, 0.2206], ["C", 0.8333, 0.5, 0.2206], ["C", 0.0, 0.8333, 0.2206], ["C", 0.0, 0.3333, 0.2206], ["H", 0.1667, 0.6667, 0.2427], ["H", 0.3333, 0.0, 0.2427], ["H", 0.1667, 0.1667, 0.2427], ["H", 0.3333, 0.5, 0.2427], ["H", 0.5, 0.8333, 0.2427], ["H", 0.5, 0.3333, 0.2427], ["H", 0.6667, 0.6667, 0.2427], ["H", 0.8333, 0.0, 0.2427], ["H", 0.6667, 0.1667, 0.2427], ["H", 0.8333, 0.5, 0.2427], ["H", 0.0, 0.8333, 0.2427], ["H", 0.0, 0.3333, 0.2427], ["O", 0.9045, 0.1655, 0.869], ["O", 0.6961, 0.8312, 0.9665], ["Sr", 0.5248, 0.805, 0.9346], ["O", 0.7113, 0.0088, 0.7458], ["Sr", 0.7087, 0.7203, 0.8677], ["O", 0.0279, 0.7093, 0.915], ["O", 0.4823, 0.3162, 0.6489], ["O", 0.5035, 0.4492, 0.7204], ["O", 0.3222, 0.7028, 0.5999], ["O", 0.6764, 0.3816, 0.9673], ["O", 0.5492, 0.1646, 0.8902], ["O", 0.4646, 0.7663, 0.734], ["O", 0.9383, 0.9146, 0.7124], ["O", 0.1203, 0.3134, 0.5993], ["O", 0.3929, 0.1028, 0.7962], ["Ta", 0.5035, 0.1781, 0.6272], ["Sr", 0.6136, 0.3151, 0.691], ["O", 0.0321, 0.0359, 0.9664], ["O", 0.3045, 0.7793, 0.912], ["Ta", 0.8682, 0.9735, 0.7452], ["O", 0.2985, 0.6876, 0.8057], ["Ta", 0.7137, 0.1319, 0.8817], ["Sr", 0.896, 0.302, 0.6236], ["O", 0.5019, 0.9729, 0.9661], ["O", 0.4456, 0.4618, 0.8733], ["Ta", 0.9873, 0.3127, 0.939], ["O", 0.9751, 0.9361, 0.8791], ["O", 0.0043, 0.5214, 0.5993], ["O", 0.0646, 0.7242, 0.7831], ["Sr", 0.5396, 0.7864, 0.7865], ["Ta", 0.9061, 0.2038, 0.6969], ["Ta", 0.8292, 0.7403, 0.692], ["Sr", 0.088, 0.7928, 0.622], ["Sr", 0.5666, 0.1736, 0.9403], ["Sr", 0.9524, 0.5377, 0.7481], ["O", 0.8545, 0.3373, 0.7078], ["O", 0.3916, 0.9444, 0.8465], ["O", 0.1267, 0.1768, 0.8387], ["O", 0.0039, 0.4964, 0.965], ["O", 0.0784, 0.7301, 0.8411], ["O", 0.5072, 0.0702, 0.7161], ["O", 0.7414, 0.0211, 0.6903], ["Ta", 0.1029, 0.6152, 0.811], ["O", 0.4953, 0.5277, 0.7767], ["O", 0.3094, 0.6639, 0.9645], ["Sr", 0.4984, 0.8636, 0.6318], ["O", 0.1567, 0.814, 0.9654], ["O", 0.8154, 0.2565, 0.9132], ["O", 0.708, 0.2064, 0.8462], ["Sr", 0.3917, 0.4259, 0.8221], ["O", 0.4864, 0.2672, 0.8414], ["Sr", 0.9271, 0.8669, 0.9337], ["Ta", 0.5084, 0.1029, 0.8256], ["O", 0.6973, 0.4278, 0.7614], ["O", 0.3583, 0.1761, 0.5978], ["O", 0.8403, 0.1896, 0.9656], ["Ta", 0.072, 0.1349, 0.8756], ["O", 0.7379, 0.7596, 0.7503], ["O", 0.0436, 0.9967, 0.6008], ["O", 0.923, 0.7357, 0.6609], ["O", 0.0454, 0.207, 0.9153], ["O", 0.9866, 0.44, 0.7899], ["Ta", 0.6237, 0.5444, 0.7499], ["O", 0.8543, 0.6792, 0.5983], ["O", 0.8277, 0.6609, 0.9663], ["O", 0.6583, 0.1901, 0.6489], ["O", 0.4921, 0.5058, 0.967], ["O", 0.2557, 0.1661, 0.8895], ["O", 0.0243, 0.2689, 0.666], ["Sr", 0.5925, 0.1663, 0.7613], ["O", 0.5246, 0.0345, 0.5979], ["O", 0.4741, 0.485, 0.599], ["O", 0.3618, 0.1684, 0.9666], ["Sr", 0.1238, 0.9469, 0.8045], ["O", 0.7175, 0.4888, 0.8729], ["Ta", 0.1549, 0.679, 0.9378], ["Sr", 0.9574, 0.5155, 0.8774], ["O", 0.6825, 0.6727, 0.9191], ["O", 0.5428, 0.3766, 0.9205], ["Sr", 0.2118, 0.2131, 0.6307], ["Sr", 0.4009, 0.5805, 0.6998], ["Ta", 0.6504, 0.534, 0.9456], ["O", 0.0981, 0.485, 0.8421], ["O", 0.6473, 0.6912, 0.6786], ["Sr", 0.2108, 0.9079, 0.8815], ["O", 0.8005, 0.587, 0.7143], ["O", 0.9595, 0.0164, 0.7784], ["O", 0.6683, 0.3265, 0.5993], ["O", 0.3444, 0.0052, 0.6395], ["Sr", 0.3661, 0.7046, 0.8562], ["Ta", 0.5515, 0.9254, 0.7101], ["Sr", 0.9293, 0.2375, 0.8191], ["O", 0.9946, 0.1734, 0.7275], ["Sr", 0.2816, 0.2758, 0.9361], ["O", 0.5487, 0.6904, 0.8323], ["Sr", 0.6617, 0.6092, 0.6286], ["Ta", 0.5291, 0.3473, 0.8782], ["O", 0.4475, 0.8112, 0.6806], ["O", 0.0964, 0.4898, 0.9183], ["O", 0.6297, 0.9352, 0.8879], ["O", 0.6637, 0.829, 0.6016], ["O", 0.141, 0.339, 0.9659], ["O", 0.6203, 0.0557, 0.802]]}, "structure_after_r2scan": {"lattice_angstrom": [[9.228, 5.328, 0.0], [-9.228, 5.328, 0.0], [0.0, 0.0, 48.51]], "sites_fractional": [["Si", 0.995, 0.5015, 0.5661], ["Si", 0.1671, 0.8354, 0.5558], ["Si", 0.0093, 0.0018, 0.5677], ["Si", 0.1612, 0.3317, 0.5675], ["Si", 0.3307, 0.6725, 0.5678], ["Si", 0.3373, 0.1717, 0.565], ["Si", 0.4949, 0.5012, 0.5671], ["Si", 0.6664, 0.8323, 0.5677], ["Si", 0.5031, 0.9995, 0.5649], ["Si", 0.6653, 0.3356, 0.5663], ["Si", 0.8346, 0.6672, 0.5659], ["Si", 0.8333, 0.1653, 0.5567], ["C", 0.1636, 0.6658, 0.5517], ["C", 0.3364, 0.0027, 0.5518], ["C", 0.1691, 0.1695, 0.5529], ["C", 0.3275, 0.5019, 0.5539], ["C", 0.5006, 0.8335, 0.5527], ["C", 0.5011, 0.3361, 0.5522], ["C", 0.6665, 0.6673, 0.5531], ["C", 0.8373, 0.9991, 0.5534], ["C", 0.6665, 0.1683, 0.5517], ["C", 0.8308, 0.4993, 0.5522], ["C", 0.9996, 0.8351, 0.5513], ["C", 0.9989, 0.3359, 0.552], ["Si", 0.1659, 0.6655, 0.5125], ["Si", 0.3344, 0.0008, 0.5122], ["Si", 0.1677, 0.1681, 0.5139], ["Si", 0.3327, 0.5004, 0.5145], ["Si", 0.5, 0.8321, 0.5139], ["Si", 0.5005, 0.3352, 0.5136], ["Si", 0.6655, 0.6658, 0.5142], ["Si", 0.8342, 0.999, 0.5131], ["Si", 0.6664, 0.1672, 0.5123], ["Si", 0.8317, 0.4995, 0.5136], ["Si", 0.9991, 0.8335, 0.5123], ["Si", 0.0003, 0.3345, 0.5126], ["C", 0.1667, 0.5, 0.5001], ["C", 0.3333, 0.8333, 0.5001], ["C", 0.1667, 1.0, 0.5001], ["C", 0.3333, 0.3333, 0.5001], ["C", 0.5, 0.6667, 0.5001], ["C", 0.5, 0.1667, 0.5001], ["C", 0.6667, 0.5, 0.5001], ["C", 0.8333, 0.8333, 0.5001], ["C", 0.6667, 1.0, 0.5001], ["C", 0.8333, 0.3333, 0.5001], ["C", 0.0, 0.6667, 0.5001], ["C", 0.0, 0.1667, 0.5001], ["Si", 0.1667, 0.5, 0.4611], ["Si", 0.3333, 0.8333, 0.4611], ["Si", 0.1667, 1.0, 0.4611], ["Si", 0.3333, 0.3333, 0.4611], ["Si", 0.5, 0.6667, 0.4611], ["Si", 0.5, 0.1667, 0.4611], ["Si", 0.6667, 0.5, 0.4611], ["Si", 0.8333, 0.8333, 0.4611], ["Si", 0.6667, 1.0, 0.4611], ["Si", 0.8333, 0.3333, 0.4611], ["Si", 0.0, 0.6667, 0.4611], ["Si", 0.0, 0.1667, 0.4611], ["C", 0.1667, 0.6667, 0.4481], ["C", 0.3333, 0.0, 0.4481], ["C", 0.1667, 0.1667, 0.4481], ["C", 0.3333, 0.5, 0.4481], ["C", 0.5, 0.8333, 0.4481], ["C", 0.5, 0.3333, 0.4481], ["C", 0.6667, 0.6667, 0.4481], ["C", 0.8333, 0.0, 0.4481], ["C", 0.6667, 0.1667, 0.4481], ["C", 0.8333, 0.5, 0.4481], ["C", 0.0, 0.8333, 0.4481], ["C", 0.0, 0.3333, 0.4481], ["Si", 0.1667, 0.6667, 0.4092], ["Si", 0.3333, 0.0, 0.4092], ["Si", 0.1667, 0.1667, 0.4092], ["Si", 0.3333, 0.5, 0.4092], ["Si", 0.5, 0.8333, 0.4092], ["Si", 0.5, 0.3333, 0.4092], ["Si", 0.6667, 0.6667, 0.4092], ["Si", 0.8333, 0.0, 0.4092], ["Si", 0.6667, 0.1667, 0.4092], ["Si", 0.8333, 0.5, 0.4092], ["Si", 0.0, 0.8333, 0.4092], ["Si", 0.0, 0.3333, 0.4092], ["C", 1.0, 0.5, 0.3963], ["C", 0.1667, 0.8333, 0.3963], ["C", 0.0, 0.0, 0.3963], ["C", 0.1667, 0.3333, 0.3963], ["C", 0.3333, 0.6667, 0.3963], ["C", 0.3333, 0.1667, 0.3963], ["C", 0.5, 0.5, 0.3963], ["C", 0.6667, 0.8333, 0.3963], ["C", 0.5, 1.0, 0.3963], ["C", 0.6667, 0.3333, 0.3963], ["C", 0.8333, 0.6667, 0.3963], ["C", 0.8333, 0.1667, 0.3963], ["Si", 1.0, 0.5, 0.3573], ["Si", 0.1667, 0.8333, 0.3573], ["Si", 0.0, 0.0, 0.3573], ["Si", 0.1667, 0.3333, 0.3573], ["Si", 0.3333, 0.6667, 0.3573], ["Si", 0.3333, 0.1667, 0.3573], ["Si", 0.5, 0.5, 0.3573], ["Si", 0.6667, 0.8333, 0.3573], ["Si", 0.5, 1.0, 0.3573], ["Si", 0.6667, 0.3333, 0.3573], ["Si", 0.8333, 0.6667, 0.3573], ["Si", 0.8333, 0.1667, 0.3573], ["C", 0.1667, 0.6667, 0.3443], ["C", 0.3333, 0.0, 0.3443], ["C", 0.1667, 0.1667, 0.3443], ["C", 0.3333, 0.5, 0.3443], ["C", 0.5, 0.8333, 0.3443], ["C", 0.5, 0.3333, 0.3443], ["C", 0.6667, 0.6667, 0.3443], ["C", 0.8333, 0.0, 0.3443], ["C", 0.6667, 0.1667, 0.3443], ["C", 0.8333, 0.5, 0.3443], ["C", 0.0, 0.8333, 0.3443], ["C", 0.0, 0.3333, 0.3443], ["H", 0.1667, 0.6667, 0.3222], ["H", 0.3333, 0.0, 0.3222], ["H", 0.1667, 0.1667, 0.3222], ["H", 0.3333, 0.5, 0.3222], ["H", 0.5, 0.8333, 0.3222], ["H", 0.5, 0.3333, 0.3222], ["H", 0.6667, 0.6667, 0.3222], ["H", 0.8333, 0.0, 0.3222], ["H", 0.6667, 0.1667, 0.3222], ["H", 0.8333, 0.5, 0.3222], ["H", 0.0, 0.8333, 0.3222], ["H", 0.0, 0.3333, 0.3222], ["Si", 0.9992, 0.4967, 0.9997], ["Si", 0.1638, 0.8286, 0.9994], ["Si", 0.007, 0.0067, 0.9986], ["Si", 0.1615, 0.33, 0.0001], ["Si", 0.3282, 0.664, 0.9991], ["Si", 0.3393, 0.1619, 0.9997], ["Si", 0.4967, 0.4987, 0.002], ["Si", 0.6747, 0.8338, 0.9992], ["Si", 0.4969, 0.9878, 0.999], ["Si", 0.6682, 0.3387, 0.0007], ["Si", 0.8324, 0.6642, 0.0008], ["Si", 0.8315, 0.1661, 1.0], ["C", 0.164, 0.6638, 0.013], ["C", 0.3319, 0.9929, 0.0127], ["C", 0.1729, 0.1694, 0.0126], ["C", 0.3292, 0.4978, 0.0122], ["C", 0.5011, 0.8262, 0.0125], ["C", 0.5004, 0.3338, 0.0135], ["C", 0.6661, 0.6637, 0.0134], ["C", 0.8369, 0.0029, 0.0125], ["C", 0.6631, 0.1654, 0.0115], ["C", 0.8362, 0.5003, 0.0133], ["C", 0.999, 0.8336, 0.0119], ["C", 0.9976, 0.3313, 0.0132], ["Si", 0.1663, 0.6663, 0.0518], ["Si", 0.3326, 0.9981, 0.0515], ["Si", 0.1679, 0.1673, 0.0515], ["Si", 0.3324, 0.4997, 0.0518], ["Si", 0.5, 0.8316, 0.0514], ["Si", 0.4999, 0.3333, 0.0521], ["Si", 0.6665, 0.6663, 0.0521], ["Si", 0.834, 0.0007, 0.0514], ["Si", 0.6656, 0.1661, 0.0513], ["Si", 0.8343, 0.5002, 0.0521], ["Si", 0.9998, 0.8336, 0.0514], ["Si", 0.9995, 0.3328, 0.052], ["C", 0.1667, 0.5, 0.0648], ["C", 0.3333, 0.8333, 0.0648], ["C", 0.1667, 1.0, 0.0648], ["C", 0.3333, 0.3333, 0.0648], ["C", 0.5, 0.6667, 0.0648], ["C", 0.5, 0.1667, 0.0648], ["C", 0.6667, 0.5, 0.0648], ["C", 0.8333, 0.8333, 0.0648], ["C", 0.6667, 1.0, 0.0648], ["C", 0.8333, 0.3333, 0.0648], ["C", 0.0, 0.6667, 0.0648], ["C", 0.0, 0.1667, 0.0648], ["Si", 0.1667, 0.5, 0.1038], ["Si", 0.3333, 0.8333, 0.1038], ["Si", 0.1667, 1.0, 0.1038], ["Si", 0.3333, 0.3333, 0.1038], ["Si", 0.5, 0.6667, 0.1038], ["Si", 0.5, 0.1667, 0.1038], ["Si", 0.6667, 0.5, 0.1038], ["Si", 0.8333, 0.8333, 0.1038], ["Si", 0.6667, 1.0, 0.1038], ["Si", 0.8333, 0.3333, 0.1038], ["Si", 0.0, 0.6667, 0.1038], ["Si", 0.0, 0.1667, 0.1038], ["C", 0.1667, 0.6667, 0.1168], ["C", 0.3333, 0.0, 0.1168], ["C", 0.1667, 0.1667, 0.1168], ["C", 0.3333, 0.5, 0.1168], ["C", 0.5, 0.8333, 0.1168], ["C", 0.5, 0.3333, 0.1168], ["C", 0.6667, 0.6667, 0.1168], ["C", 0.8333, 0.0, 0.1168], ["C", 0.6667, 0.1667, 0.1168], ["C", 0.8333, 0.5, 0.1168], ["C", 0.0, 0.8333, 0.1168], ["C", 0.0, 0.3333, 0.1168], ["Si", 0.1667, 0.6667, 0.1557], ["Si", 0.3333, 0.0, 0.1557], ["Si", 0.1667, 0.1667, 0.1557], ["Si", 0.3333, 0.5, 0.1557], ["Si", 0.5, 0.8333, 0.1557], ["Si", 0.5, 0.3333, 0.1557], ["Si", 0.6667, 0.6667, 0.1557], ["Si", 0.8333, 0.0, 0.1557], ["Si", 0.6667, 0.1667, 0.1557], ["Si", 0.8333, 0.5, 0.1557], ["Si", 0.0, 0.8333, 0.1557], ["Si", 0.0, 0.3333, 0.1557], ["C", 1.0, 0.5, 0.1686], ["C", 0.1667, 0.8333, 0.1686], ["C", 0.0, 0.0, 0.1686], ["C", 0.1667, 0.3333, 0.1686], ["C", 0.3333, 0.6667, 0.1686], ["C", 0.3333, 0.1667, 0.1686], ["C", 0.5, 0.5, 0.1686], ["C", 0.6667, 0.8333, 0.1686], ["C", 0.5, 1.0, 0.1686], ["C", 0.6667, 0.3333, 0.1686], ["C", 0.8333, 0.6667, 0.1686], ["C", 0.8333, 0.1667, 0.1686], ["Si", 1.0, 0.5, 0.2076], ["Si", 0.1667, 0.8333, 0.2076], ["Si", 0.0, 0.0, 0.2076], ["Si", 0.1667, 0.3333, 0.2076], ["Si", 0.3333, 0.6667, 0.2076], ["Si", 0.3333, 0.1667, 0.2076], ["Si", 0.5, 0.5, 0.2076], ["Si", 0.6667, 0.8333, 0.2076], ["Si", 0.5, 1.0, 0.2076], ["Si", 0.6667, 0.3333, 0.2076], ["Si", 0.8333, 0.6667, 0.2076], ["Si", 0.8333, 0.1667, 0.2076], ["C", 0.1667, 0.6667, 0.2206], ["C", 0.3333, 0.0, 0.2206], ["C", 0.1667, 0.1667, 0.2206], ["C", 0.3333, 0.5, 0.2206], ["C", 0.5, 0.8333, 0.2206], ["C", 0.5, 0.3333, 0.2206], ["C", 0.6667, 0.6667, 0.2206], ["C", 0.8333, 0.0, 0.2206], ["C", 0.6667, 0.1667, 0.2206], ["C", 0.8333, 0.5, 0.2206], ["C", 0.0, 0.8333, 0.2206], ["C", 0.0, 0.3333, 0.2206], ["H", 0.1667, 0.6667, 0.2427], ["H", 0.3333, 0.0, 0.2427], ["H", 0.1667, 0.1667, 0.2427], ["H", 0.3333, 0.5, 0.2427], ["H", 0.5, 0.8333, 0.2427], ["H", 0.5, 0.3333, 0.2427], ["H", 0.6667, 0.6667, 0.2427], ["H", 0.8333, 0.0, 0.2427], ["H", 0.6667, 0.1667, 0.2427], ["H", 0.8333, 0.5, 0.2427], ["H", 0.0, 0.8333, 0.2427], ["H", 0.0, 0.3333, 0.2427], ["O", 0.8822, 0.1062, 0.8704], ["O", 0.6998, 0.8321, 0.9666], ["Sr", 0.5174, 0.7843, 0.9363], ["O", 0.7094, 0.9228, 0.7438], ["Sr", 0.7325, 0.6859, 0.8665], ["O", 0.0232, 0.6921, 0.915], ["O", 0.4681, 0.284, 0.6509], ["O", 0.4899, 0.3705, 0.7221], ["O", 0.3137, 0.6994, 0.5999], ["O", 0.6742, 0.3697, 0.9669], ["O", 0.534, 0.1321, 0.8902], ["O", 0.4644, 0.6724, 0.7308], ["O", 0.9446, 0.8267, 0.7125], ["O", 0.1213, 0.3078, 0.6], ["O", 0.4002, 0.0637, 0.7918], ["Ta", 0.487, 0.1493, 0.6268], ["Sr", 0.5897, 0.2382, 0.6922], ["O", 0.0333, 0.0295, 0.9661], ["O", 0.2999, 0.7613, 0.9133], ["Ta", 0.8719, 0.8928, 0.7434], ["O", 0.2992, 0.5824, 0.8119], ["Ta", 0.7024, 0.1015, 0.882], ["Sr", 0.8925, 0.2854, 0.6244], ["O", 0.497, 0.9624, 0.9664], ["O", 0.4521, 0.4442, 0.8685], ["Ta", 0.9861, 0.2959, 0.9388], ["O", 0.989, 0.9104, 0.8804], ["O", 0.9969, 0.5025, 0.5991], ["O", 0.0935, 0.6545, 0.7824], ["Sr", 0.54, 0.7294, 0.7862], ["Ta", 0.8867, 0.13, 0.6976], ["Ta", 0.8353, 0.6547, 0.6913], ["Sr", 0.0953, 0.7455, 0.6211], ["Sr", 0.5687, 0.1603, 0.9402], ["Sr", 0.9468, 0.4715, 0.7496], ["O", 0.8173, 0.2371, 0.7151], ["O", 0.3743, 0.9057, 0.8415], ["O", 0.1167, 0.1458, 0.8392], ["O", 0.0009, 0.4889, 0.9652], ["O", 0.0821, 0.6681, 0.8389], ["O", 0.4899, 0.9742, 0.7167], ["O", 0.7299, 0.9489, 0.6875], ["Ta", 0.1041, 0.5358, 0.8128], ["O", 0.4901, 0.467, 0.7793], ["O", 0.3039, 0.654, 0.9653], ["Sr", 0.5054, 0.8435, 0.6313], ["O", 0.1504, 0.8049, 0.9654], ["O", 0.812, 0.2359, 0.9119], ["O", 0.6947, 0.1655, 0.8459], ["Sr", 0.3504, 0.3671, 0.8215], ["O", 0.4713, 0.2218, 0.8408], ["Sr", 0.9217, 0.8519, 0.9346], ["Ta", 0.5048, 0.0684, 0.8228], ["O", 0.6913, 0.3657, 0.7642], ["O", 0.3524, 0.1664, 0.5983], ["O", 0.8373, 0.1831, 0.9656], ["Ta", 0.0677, 0.1077, 0.8762], ["O", 0.7384, 0.6806, 0.7497], ["O", 0.0305, 0.9915, 0.6001], ["O", 0.9273, 0.642, 0.6605], ["O", 0.0432, 0.1898, 0.9148], ["O", 0.9864, 0.3688, 0.7894], ["Ta", 0.6086, 0.4718, 0.7517], ["O", 0.8609, 0.6755, 0.5984], ["O", 0.8173, 0.6486, 0.9664], ["O", 0.6459, 0.1601, 0.6479], ["O", 0.4926, 0.4999, 0.9663], ["O", 0.2614, 0.1557, 0.8892], ["O", 0.0022, 0.224, 0.6673], ["Sr", 0.6106, 0.1073, 0.758], ["O", 0.5166, 0.0229, 0.5978], ["O", 0.4836, 0.4946, 0.5997], ["O", 0.367, 0.1609, 0.9671], ["Sr", 0.1392, 0.8711, 0.8021], ["O", 0.7104, 0.4443, 0.8721], ["Ta", 0.1478, 0.6645, 0.939], ["Sr", 0.9569, 0.4885, 0.8779], ["O", 0.6806, 0.6543, 0.9181], ["O", 0.535, 0.3578, 0.9192], ["Sr", 0.1842, 0.1769, 0.6303], ["Sr", 0.4086, 0.4967, 0.6927], ["Ta", 0.6452, 0.5148, 0.9449], ["O", 0.0467, 0.3983, 0.843], ["O", 0.6588, 0.621, 0.6782], ["Sr", 0.2297, 0.8981, 0.8828], ["O", 0.7909, 0.4962, 0.7129], ["O", 0.9668, 0.9329, 0.7758], ["O", 0.6604, 0.3213, 0.6001], ["O", 0.3324, 0.9783, 0.6399], ["Sr", 0.4128, 0.7027, 0.8574], ["Ta", 0.543, 0.8379, 0.7087], ["Sr", 0.8967, 0.1624, 0.8196], ["O", 0.9878, 0.0881, 0.724], ["Sr", 0.2751, 0.2531, 0.9368], ["O", 0.6033, 0.72, 0.8324], ["Sr", 0.6691, 0.5362, 0.6284], ["Ta", 0.5167, 0.3149, 0.877], ["O", 0.442, 0.7341, 0.678], ["O", 0.0927, 0.4736, 0.919], ["O", 0.6047, 0.9062, 0.8895], ["O", 0.6719, 0.8427, 0.6004], ["O", 0.14, 0.3298, 0.9656], ["O", 0.622, 0.0136, 0.8012]]}, "definitions": "The barrier for holes is the channel's valence edge less the insulator's, and that for electrons is the insulator's conduction edge less the channel's. By our own rule, the glass's valence edge passes over one filled level for every 20 anions, which in oxides usually puts it 0.2 to 0.7 eV under the highest, and with nitrogen can put it further. Its conduction edge passes over up to as many empty levels that are spread over fewer than ten atoms.", "run_times": ["r²SCAN and HSE06 on the channel's crystal (8 atoms): 8 s on 16 vCPUs (Intel Xeon).", "melt, quench and vibrations of the glass with PET-MAD, 6 runs (104 atoms): 2,223 to 2,954 s each on 4 vCPUs (AMD EPYC).", "r²SCAN relaxation of the glass in the DFT code, 6 runs (104 atoms): 167 to 684 s each on 16 vCPUs (AMD EPYC).", "levels of the glass in the DFT code, once with HSE06 and twice with dielectric-dependent PBE0, 6 runs (104 atoms): 292 to 450 s each on 16 vCPUs (AMD EPYC).", "melt and quench of the insulator on the channel with PET-MAD, 10 runs (271 atoms): 1,277 to 4,691 s each on 16 vCPUs (AMD EPYC).", "r²SCAN relaxation of the stack in the DFT code, 10 runs (367 atoms): 240 to 507 s each on 16 vCPUs (AMD EPYC)."]}